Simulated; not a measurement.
{"formula": "Y2Ir4Ga3Ge", "space_group": "P-4m2", "property": "relaxed structure and formation energy", "method": {"name": "r²SCAN", "program": "our DFT code", "known_error": "On alloys and other crystals with few anions or none in our tests, it missed measured formation enthalpies by 0.05 eV per atom and volumes by 1.5% on average. Its competing phases and elements may have used any of our builds. Put on one zero, their energies agreed within 0.13 meV per atom in nine of ten, but about one magnetic run in fifty ended in another state."}, "notes": ["A learned potential took the relaxation's first steps, and DFT finished it. No distortion of lower symmetry was looked for, except any that an order of spins or orbitals brings, so the crystal may be unstable against one.", "The values with spin–orbit coupling rest on a further run, with no atom moved. All the others leave it out. In our tests on six compounds, our DFT code and VASP differed by 0.01 eV per atom on average in the coupling's effect on the formation energy.", "The hull is built from a list of measured and predicted phases of these elements, in the same method. Most of those were relaxed by a learned potential and then loosely by DFT, which in a few left the potential's cell as it was.", "In our tests the cohesive energies of 22 transition metals missed by 0.4 eV per atom on average, and a compound carries its elements' errors in proportion.", "The states at the Fermi level are averaged over about 0.1 eV.", "A label such as Ir1 counts that element's sites, in the structure's order.", "The formation energy is relative to hcp Y (ferromagnetic in r²SCAN, unlike the real metal; the moments lower that metal by about 40 meV per Y atom), fcc Ir, α-Ga and diamond Ge.", "Our list of phases has no other structure of this formula, so none was compared."], "structure": {"cell": {"a": 4.255, "c": 9.908}, "sites": [["Y", "2g", 0, 0.5, 0.2364], ["Ir", "1a", 0, 0, 0], ["Ir", "1b", 0.5, 0.5, 0], ["Ir", "2g", 0, 0.5, 0.6269], ["Ga", "1c", 0.5, 0.5, 0.5], ["Ga", "2g", 0, 0.5, 0.8719], ["Ge", "1d", 0, 0, 0.5]], "relaxed_in": "r²SCAN", "before_relaxation": {"source": "a calculated one from the Alexandria database", "space_group": "P-4m2", "cell": {"a": 4.286, "c": 10.021}, "sites": [["Y", "2g", 0, 0.5, 0.2351], ["Ir", "1a", 0, 0, 0], ["Ir", "1b", 0.5, 0.5, 0], ["Ir", "2g", 0, 0.5, 0.6274], ["Ga", "1c", 0.5, 0.5, 0.5], ["Ga", "2g", 0, 0.5, 0.8717], ["Ge", "1d", 0, 0, 0.5]]}}, "values": {"formation_energy_eV_per_atom": -0.796, "energy_above_hull_meV_per_atom": 39, "cohesive_energy_eV_per_atom": 5.71, "band_gap_eV": 0.0, "states_at_fermi_level_per_eV_per_atom": 0.47, "unenhanced_sommerfeld_coefficient_mJ_per_K2_per_mol_of_atoms": 1.11, "density_g_per_cm3": 11.37, "volume_Å3_per_atom": 17.94, "magnetic_order": "none", "formation_energy_with_spin_orbit_eV_per_atom": -0.78, "band_gap_with_spin_orbit_eV": 0.0, "states_at_fermi_level_with_spin_orbit_per_eV_per_atom": 0.47, "dimensions_of_bonding": 3, "is_polar": false, "nearest_neighbours_Å": {"Ir–Ga": 2.43, "Ir–Ge": 2.47, "Y–Ir": 3.16}, "neighbours": {"Y": "8 Ir (4 at 3.16 and 4 at 3.30 Å), 6 Ga (4 at 3.19 and 2 at 3.37 Å) and 2 Ge at 3.37 Å", "Ir1 and Ir2": "4 Ga at 2.48 Å, 4 Ir at 3.01 Å and 4 Y at 3.16 Å [distorted cuboctahedron]", "Ir3": "3 Ga (1 at 2.43 and 2 at 2.47 Å), 2 Ge at 2.47 Å and 4 Y at 3.30 Å", "Ga1": "4 Ir at 2.47 Å, 4 Ge at 3.01 Å and 4 Y at 3.37 Å", "Ga2": "5 Ir (1 at 2.43 and 4 at 2.48 Å) and 4 Y at 3.19 Å", "Ge": "4 Ir at 2.47 Å, 4 Ga at 3.01 Å and 4 Y at 3.37 Å"}, "shortest_distances_of_other_pairs_Å": {"Ga–Ga": 3.94}, "lowest_mixture_of_other_formulas": [{"formula": "Y2Ir3Ga5", "space_group": "Ibam", "share_of_atoms": 0.322, "formation_energy_eV_per_atom": -0.843, "structure_is_from": "Alexandria"}, {"formula": "Y4Ir9Ga5", "space_group": "R-3m", "share_of_atoms": 0.31, "formation_energy_eV_per_atom": -0.817, "structure_is_from": "our own calculations"}, {"formula": "Y4Ir7Ge6", "space_group": "Im-3m", "share_of_atoms": 0.283, "formation_energy_eV_per_atom": -0.942, "structure_is_by_analogy": true}, {"formula": "Ir3Ga5", "space_group": "P-4n2", "share_of_atoms": 0.084, "formation_energy_eV_per_atom": -0.517, "structure_is_from": "the Materials Project"}], "energy_above_that_mixture_meV_per_atom": 39}, "notes_on_the_results": {"notes": ["No lower state came from starting with parallel or opposed spins."]}, "run_times": {"relaxation_and_ground_state": ["The learned potential PET-MAD, first guess at the structure, which DFT may not use (10 atoms): 11 s on 4 vCPUs (AMD EPYC).", "Our DFT code, r²SCAN single point, 8 runs (10 atoms): from 12 s (192 k-points, light settings) to 28 s (486 k-points) on 4 vCPUs (AMD EPYC), summing to 2.6 min.", "Our DFT code, r²SCAN single point, 4 runs (20 atoms, spin-polarised, light settings): from 15 s (98 k-points) to 27 s (96 k-points) on 16 vCPUs (AMD EPYC), summing to 79 s.", "Our DFT code, r²SCAN relaxation (10 atoms, 216 k-points, 5 steps): 25 s on 4 vCPUs (AMD EPYC).", "Our DFT code, r²SCAN single point with band energies (10 atoms, 256 k-points, bands at 126 k-points): 12 s on 16 vCPUs (AMD EPYC).", "Our DFT code, r²SCAN single point with density of states (10 atoms, 147 k-points, 1,176-point k-mesh for the density of states): 27 s on 4 vCPUs (AMD EPYC).", "Our DFT code, r²SCAN+SOC single point with density of states (10 atoms, 147 k-points, 1,176-point k-mesh for the density of states): 48 s on 16 vCPUs (AMD EPYC).", "Together these used 52 vCPU-minutes."]}}